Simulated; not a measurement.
{"formula": "CaMgAu2Ga2", "space_group": "P-3m1", "property": "relaxed structure and formation energy", "method": {"name": "r²SCAN", "program": "our DFT code", "known_error": "On alloys and other crystals with few anions or none in our tests, it missed measured formation enthalpies by 0.05 eV per atom and volumes by 1.5% on average. Its competing phases and elements may have used any of our builds. Put on one zero, their energies agreed within 0.13 meV per atom in nine of ten, but about one magnetic run in fifty ended in another state."}, "notes": ["A learned potential took the relaxation's first steps, and DFT finished it. No distortion of lower symmetry was looked for, except any that an order of spins or orbitals brings, so the crystal may be unstable against one.", "The values with spin–orbit coupling rest on a further run, with no atom moved. All the others leave it out. In our tests on six compounds, our DFT code and VASP differed by 0.01 eV per atom on average in the coupling's effect on the formation energy.", "The hull is built from a list of measured and predicted phases of these elements, in the same method. Most of those were relaxed by a learned potential and then loosely by DFT, which in a few left the potential's cell as it was.", "In our tests the cohesive energies of 22 transition metals missed by 0.4 eV per atom on average, and a compound carries its elements' errors in proportion.", "The states at the Fermi level are averaged over about 0.1 eV.", "The formation energy is relative to fcc Ca, hcp Mg, fcc Au and α-Ga.", "Our list of phases has no other structure of this formula, so none was compared."], "values": {"formation_energy_eV_per_atom": -0.629, "energy_above_hull_meV_per_atom": 1, "cohesive_energy_eV_per_atom": 3.35, "band_gap_eV": 0.0, "states_at_fermi_level_per_eV_per_atom": 0.34, "unenhanced_sommerfeld_coefficient_mJ_per_K2_per_mol_of_atoms": 0.81, "density_g_per_cm3": 8.25, "volume_Å3_per_atom": 20.05, "magnetic_order": "none", "formation_energy_with_spin_orbit_eV_per_atom": -0.647, "band_gap_with_spin_orbit_eV": 0.0, "states_at_fermi_level_with_spin_orbit_per_eV_per_atom": 0.35, "dimensions_of_bonding": 3, "is_polar": false, "nearest_neighbours_Å": {"Au–Ga": 2.56, "Mg–Au": 2.93, "Ca–Ga": 3.27}, "neighbours": {"Ca": "6 Ga at 3.27 Å, 6 Au at 3.31 Å and 2 Mg at 3.54 Å", "Mg": "6 Au at 2.93 Å, 6 Ga at 2.97 Å and 2 Ca at 3.54 Å", "Au": "4 Ga (3 at 2.56 and 1 at 2.94 Å), 3 Mg at 2.93 Å and 3 Ca at 3.31 Å", "Ga": "4 Au (3 at 2.56 and 1 at 2.94 Å), 3 Mg at 2.97 Å and 3 Ca at 3.27 Å"}, "shortest_distances_of_other_pairs_Å": {"Au–Au": 3.84, "Ga–Ga": 3.95}, "lowest_mixture_of_other_formulas": [{"formula": "CaAuGa3", "space_group": "Cmcm", "share_of_atoms": 0.417, "formation_energy_eV_per_atom": -0.56, "structure_is_by_analogy": true}, {"formula": "MgAu", "space_group": "Pm-3m", "share_of_atoms": 0.333, "formation_energy_eV_per_atom": -0.61, "structure_is_from": "the Materials Project"}, {"formula": "CaAuGa", "space_group": "Imm2", "share_of_atoms": 0.25, "formation_energy_eV_per_atom": -0.776, "structure_is_by_analogy": true}], "energy_above_that_mixture_meV_per_atom": 1}, "structure": {"cell": {"a": 4.431, "c": 7.075}, "sites": [["Ca", "1a", 0, 0, 0], ["Mg", "1b", 0, 0, 0.5], ["Au", "2d", "1/3", "2/3", 0.2976], ["Ga", "2d", "1/3", "2/3", 0.7128]], "relaxed_in": "r²SCAN", "before_relaxation": {"source": "a calculated one from the Alexandria database", "space_group": "P-3m1", "cell": {"a": 4.498, "c": 7.019}, "sites": [["Ca", "1a", 0, 0, 0], ["Mg", "1b", 0, 0, 0.5], ["Au", "2d", "1/3", "2/3", 0.2944], ["Ga", "2d", "1/3", "2/3", 0.7166]]}}, "notes_on_the_results": {"notes": ["The CaAuGa in the mixture lies 7 meV per atom below a measured form, which is in space group Pnma (COD 1510615).", "The relaxed crystal is itself among the listed phases, one from Alexandria.", "No lower state came from starting with parallel spins."]}, "run_times": {"relaxation_and_ground_state": ["The learned potential PET-MAD, first guess at the structure, which DFT may not use (6 atoms): 9 s on 4 vCPUs (AMD EPYC).", "Our DFT code, r²SCAN single point, 5 runs (6 atoms): from 7 s (320 k-points, light settings) to 16 s (847 k-points) on 4 vCPUs (AMD EPYC), summing to 52 s.", "Our DFT code, r²SCAN relaxation (6 atoms, 450 k-points, 5 steps): 17 s on 4 vCPUs (AMD EPYC).", "Our DFT code, r²SCAN single point with band energies (6 atoms, 450 k-points, bands at 254 k-points): 27 s on 4 vCPUs (AMD EPYC).", "Our DFT code, r²SCAN single point with density of states (6 atoms, 196 k-points, 1,568-point k-mesh for the density of states): 11 s on 4 vCPUs (AMD EPYC).", "Our DFT code, r²SCAN+SOC single point with density of states (6 atoms, 196 k-points, 1,568-point k-mesh for the density of states): 15 s on 16 vCPUs (AMD EPYC).", "Together these used 12 vCPU-minutes."]}}